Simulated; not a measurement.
{"formula": "Ca3La3Au4", "space_group": "Amm2", "property": "Bader charges", "method": {"name": "r²SCAN, with Bader's analysis of the density", "program": "our DFT code", "known_error": "In our tests on over 100 crystals, our DFT code's and VASP's mean charges of an element differed by 0.01 e in the median, and by about 0.3 e at most, in perchlorates, where our DFT code's match a calculation with all the electrons."}, "notes": ["Sites are numbered by element in the order of the structure's list, and are given only where an element's atoms differ by 0.05 e or more.", "A Bader charge is not an oxidation state: in a salt it's usually smaller, and in an alloy it also counts how the atoms share the space.", "Our own script averages the atoms' charges, and gives any maximum of the density on a bond between two like atoms of a non-metal or metalloid to those atoms.", "Electrons between the atoms, as in an electride, count as an atom's unless the density has a maximum there.", "The values leave out spin–orbit coupling."], "values": {"mean_charges_e": {"Ca": 1.12, "La": 1.32, "Au": -1.83}, "charges_of_unlike_sites_e": {"Ca1": 1.36, "Ca2": 0.99}, "mean_basin_volumes_Å3": {"Ca": 19.4, "La": 25.9, "Au": 37.6}}, "structure": {"cell": {"a": 4.092, "b": 11.815, "c": 11.84}, "sites": [["Ca", "2a", 0, 0, 0], ["Ca", "4e", 0.5, 0.2456, 0.0862], ["La", "2a", 0, 0, 0.6866], ["La", "4d", 0, 0.1572, 0.3378], ["Au", "2b", 0.5, 0, 0.2027], ["Au", "2b", 0.5, 0, 0.48], ["Au", "4e", 0.5, 0.1387, 0.8383]], "relaxed_in": "r²SCAN", "starting_structure": "a calculated one from the Alexandria database"}, "ground_state": {"method": "r²SCAN", "program": "our DFT code", "energy_above_hull_meV_per_atom": 12, "magnetic_order": "none"}, "run_times": {"this_property": ["Our DFT code, r²SCAN single point with Bader charges (10 atoms, 288 k-points): 61 s on 4 vCPUs (AMD EPYC)."]}}